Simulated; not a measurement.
{"formula": "ZnS", "space_group": "F-43m", "property": "the optical frequencies, with the atoms that move in each", "method": {"name": "lattice dynamics at Γ, starting from the crystal as relaxed in rVV10", "program": "VASP 6.6.1", "run_in": "rVV10", "as_run": ["VASP calculated the vibrations at Γ from displacements in rVV10, for the relaxed crystal."], "in_general": "The harmonic frequencies at the zone centre of the primitive cell are calculated in the ground state's own method and magnetic order, for a metal or an insulator. They leave out the longitudinal shift, anharmonicity and the rest of the zone, so they can't show that a crystal is stable. Against 15 or more crystals' measurements, r²SCAN's and HSE06's highest frequency was typically 2 or 3% off, more if soft. Our DFT code gives the force constants, or VASP the forces on displaced atoms, from which our own scripts take them. The scripts impose the crystal's symmetry and the acoustic sum rule, and find the modes."}, "notes": ["VASP calculated the vibrations at Γ from displacements in rVV10, for the relaxed crystal."], "structure": {"cell": {"a": 5.458}, "sites": [["Zn", "4a", 0, 0, 0], ["S", "4c", 0.25, 0.25, 0.25]], "relaxed_in": "rVV10", "starting_structure": "a measured one from the Crystallography Open Database"}, "values": {"lowest_optical_vibration_at_Γ_in_cm⁻¹": 259, "highest_vibration_at_Γ_without_the_longitudinal_shift_in_cm⁻¹": 259}, "notes_on_the_results": {"notes": ["Optical vibrations at Γ in cm⁻¹: 259 (×3). Its kinetic energy is 67% S and 33% Zn. In a polar crystal these are the transverse frequencies.", "Each element's frequency in cm⁻¹, if one of its atoms moved in every primitive cell, all in step, with the other atoms held, as a root mean square over sites and directions: Zn 149 and S 212. That leaves out the forces between an atom and its own copies, the nearest 3.9 Å away, so an atom that moved alone could be far faster. The root mean square of all the frequencies at Γ, with the three acoustic ones as zero, is 183 cm⁻¹."]}, "run_times": {"this_calculation": ["VASP, rVV10 forces in one displaced cell for Γ phonons, 2 runs (2 atoms, 7×7×7 k-mesh): 16 to 19 s each on 16 vCPUs (AMD EPYC)."]}}